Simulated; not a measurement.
{"formula": "TiS2", "space_group": "R-3m", "property": "spin–orbit splittings at the band edges", "method": {"name": "r²SCAN with spin–orbit coupling", "program": "dft", "known_error": "In our tests on 11 semiconductors with no atom heavier than tellurium, r²SCAN's split-off energies were typically 5% under the measured ones (in Carrier and Wei, arXiv:cond-mat/0403409), while its gaps are usually too narrow, and its spin splittings have had only one test against measurement (Sakano et al., arXiv:1205.3005)."}, "notes": ["The bands, and so the gap, were made self-consistent with spin–orbit coupling, with no atom moved.", "The crystal has an inversion, which with time reversal keeps every level twofold, so no band's spins are split.", "Coordinates of k are in the reciprocal axes of the conventional cell.", "The remaining notes are on the crystal's structure and ground state.", "A crystal with this formula and space group has been made, but this one began from another, predicted structure, and needn't have the same arrangement of atoms."], "caution": "The crystal's structure or ground state is in some doubt; see the notes after the results.", "values": {"r²SCAN_gap_without_the_coupling_eV": 0.1, "r²SCAN_gap_with_the_coupling_eV": 0.06, "valence_top_at": "Γ", "conduction_bottom_at": "zone-boundary point k = (0, 0.5, 1)", "valence_spin_splitting_meV": 0, "valence_spin_splitting_coefficient_α_eV_Å": 0, "conduction_spin_splitting_meV": 0, "conduction_spin_splitting_coefficient_α_eV_Å": 0}, "measured": ["Measured on TiS2 (P-3m1): band gap 0.2 eV (approximate, degenerate semiconductor).", "Measured on TiS2 (CdI2 type, P-3m1): band gap 0.3 eV (single crystal)."], "structure": {"cell": {"a": 3.411, "c": 17.816}, "sites": [["Ti", "3a", 0, 0, 0], ["S", "6c", 0, 0, 0.2544]], "relaxed_in": "r²SCAN+rVV10", "starting_structure": "a calculated one from the Open Quantum Materials Database"}, "ground_state": {"method": "r²SCAN+rVV10", "program": "dft", "energy_above_hull_meV_per_atom": 10, "magnetic_order": "none"}, "notes_on_the_results": {"notes": ["Without the coupling, neither edge is a threefold level that lies clear of the other bands, so no split-off energy is given.", "The remaining notes are on the crystal's structure and ground state.", "The crystal lies 10 meV per atom above another structure of this formula, one from the Materials Project in space group P-3m1.", "In r²SCAN+rVV10, a gap as narrow as this crystal's is often half the real one, or less."]}, "run_times": {"this_property": ["r²SCAN single point, 2 runs (3 atoms): 4 s (196 k-points) and 5 s (784 k-points) on 4 vCPUs (AMD EPYC).", "r²SCAN single point with band energies, 2 runs (3 atoms, 392 k-points): 4 s (bands at 8 k-points) and 7 s (bands at 213 k-points) on 4 vCPUs (AMD EPYC).", "r²SCAN+SOC single point with band energies (3 atoms, 256 k-points, with a search for the band edges over many further k-points): 7 s on 4 vCPUs (AMD EPYC).", "Together these used 1.8 vCPU-minutes."]}}